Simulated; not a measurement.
{"step": "SiI2OC(CH3)(CHC(CH3)(O))* → SiIOC(CH3)(CHC(CH3)(O))* + I*", "face": "IrSi(011)", "about": "Part of a network of reactions for the thermal atomic layer deposition of IrSi on itself. The slab was cut from the crystal at rev-vdW-DF2's lattice (a = 5.556, b = 3.295, c = 6.265 Å), and is 7.4 Å thick, with its lowest 50% of atoms held and Si outermost. In rev-vdW-DF2 it had the lowest surface energy, by only 1 to 3%, of 38 endings of 9 low-index faces that aren't polar, each in its smallest cell, at chemical potentials midway between those of the film's equilibria with its two neighbouring solids. In rev-vdW-DF2's tests of this slab with Cl, CO and an adatom, a finer k-mesh than the energies' moved an energy of adsorption by up to 0.03 eV (1.6%), and more held layers by 0.07 eV (4.1%), where the percentages are of those energies' mean size.", "method": "Plane-wave PAW DFT in our DFT code. rev-vdW-DF2 made the structures and vibrations, from starts that learned potentials proposed, and r²SCAN+rVV10, optB88-vdW and RPBE are single points on those structures. optB88-vdW is close kin to rev-vdW-DF2, so their agreement shows little, and RPBE has no dispersion, so it binds large fragments too weakly. A star marks what is adsorbed. Each fragment is alone in its cell on a clean face, where a film that grows is crowded and rough. Energies are electronic, with no zero-point energy unless they say so. The slab is Ir48Si48, with its lowest 48 atoms held, in a cell of 1.57 nm² by 25 Å, with a dipole correction. Its k-mesh is 2×2 shifted for structures and 2×2 shifted for energies, which are extrapolated from a Gaussian smearing of 0.2 eV. Each energy had a search for lower electronic states. rev-vdW-DF2's also tested for a magnet, and the other methods have spin only where it found one. Wavenumbers are with the slab held still, so by the reduced mass the stretch of a bond to one of its atoms is too low, by up to about half where that atom is much the lighter. Reactants and products are each at their lowest found, and apart, from runs that aren't among those timed here. Atoms count as bonded within 1.22 times the sum of their covalent radii plus 0.1 Å, and hollows of different stacking aren't told apart.", "search": "The learned potential PET-MAD began 18 scans and 40 guesses with the bonds half made, and refined the lowest, which it also tried at 24 other places. Another learned potential climbed from 32 copies of the lowest tops. DFT tried 4 of the lowest paths, and a lower one may exist. Moves between sites and conformers are taken to be faster than the step. One calculator jumped between all these structures, which is the likely cause of any warning on its trajectory's energy.", "known_errors": ["Against 15 barriers of small molecules on Ru, Rh, Ir and NiAl, derived from measurements (three are those of functionals that match molecular beams, one of them RPBE), the mean absolute error was 0.41 eV (46% of the mean size) in rev-vdW-DF2, 0.50 (55%) in r²SCAN+rVV10, 0.35 (39%) in optB88-vdW and 0.16 (18%) in RPBE. On average rev-vdW-DF2 put the 7 from the gas 0.56 eV (77%) too low, the 5 splittings on the surface 0.29 eV (31%) too low and the 3 recombinations 0.28 eV (22%) too high. In rev-vdW-DF2, 29 differences between them of over 0.2 eV (0.87 on average) were 58% off, and 86% had the right sign. So rev-vdW-DF2 missed our pass mark (0.2 eV and 25%, with differences under 50% off and 85% right in sign). RPBE met it. Trends between faces are barely tested. No measured case had a halogen, a precursor or a large ligand, or was on Mo or a silicide.", "A random 162 steps were searched again on PET-MAD alone, about three times as hard and from another seed. In rev-vdW-DF2 its top was over 0.1 eV lower (about 14% of a typical barrier) in 24, and that much higher in 11. Only 10 of the lower ones were converged saddles that lead to the products, and those were at most 0.5 eV lower.", "As a test of the program alone, VASP made r²SCAN+rVV10 single points on the same structures for 1099 steps of smaller fragments without spin. Its barriers differed from our DFT code's by a mean 0.004 eV (0.6% of their mean size), and by at most 0.03."], "outcome": "The top is a saddle that was converged on DFT's forces, with a negative curvature along its mode. DFT relaxations from its two sides gave the structures before and after it. Those could stop at 0.05 eV/Å, so either may be a shelf and no true minimum.", "top_above_the_reactants_eV": {"r²SCAN+rVV10": 0.21, "optB88-vdW": 0.17, "RPBE": -0.12}, "reaction_energy_eV": {"rev-vdW-DF2": -0.69, "r²SCAN+rVV10": -0.86, "optB88-vdW": -0.61, "RPBE": -1.01, "range": "0.40 eV, 50% of their mean size (0.25 eV without RPBE)", "signs": "agree"}, "rates": {"about": "By transition-state theory, at kT/h over the highest in free energy of the top and the two sides, with no tunnelling, diffusion or count of equivalent paths. Where two fragments meet, a constant is per site, and is to be multiplied by both coverages. The adsorbate's atoms vibrate harmonically on a rigid slab, with imaginary modes and those under 50 cm⁻¹ raised to that, which understates the entropy of what is loosely bound.", "°C": [200, 300, 400], "forward": {"rev-vdW-DF2_zero_point_change_to_the_top_eV": -0.01, "rev-vdW-DF2_prefactor_over_the_top_at_300_°C_per_s": "7.8e+12", "log10_rate_constant_per_s": {"rev-vdW-DF2": [10.9, 11.2, 11.5], "r²SCAN+rVV10": [10.7, 11.1, 11.4], "optB88-vdW": [11.1, 11.5, 11.7], "RPBE": [13.0, 13.1, 13.1], "range": [2.3, 2.0, 1.7], "range_without_RPBE": [0.4, 0.4, 0.3]}}, "backward": {"rev-vdW-DF2_zero_point_change_to_the_top_eV": -0.02, "rev-vdW-DF2_prefactor_over_the_top_at_300_°C_per_s": "5.7e+12", "log10_rate_constant_per_s": {"rev-vdW-DF2": [3.4, 5.1, 6.2], "r²SCAN+rVV10": [1.5, 3.5, 4.9], "optB88-vdW": [4.6, 6.0, 7.0], "RPBE": [2.2, 4.1, 5.5], "range": [3.1, 2.5, 2.1], "range_without_RPBE": [3.1, 2.5, 2.1]}}}, "in_rev-vdW-DF2": {"apart": {"SiI2OC(CH3)(CHC(CH3)(O))*": "O to 1 Si; C to 1 Si; Si to 1 Ir; I to 1 Si", "SiIOC(CH3)(CHC(CH3)(O))*": "O to 1 Si; C to 1 Si; Si to 2 Ir; I to 1 Si", "I*": "I to 1 Si"}, "along_the_path": {"before": {"eV_against_the_top_on_the_structures_mesh": -0.06, "parting_Si15–I16_Å": 2.69, "bonded": "O to 1 Si; C to 1 Si; Si to 1 Ir; I to 1 Si (×2)"}, "top": {"eV_against_the_top_on_the_structures_mesh": 0.0, "parting_Si15–I16_Å": 3.18, "bonded": "O to 1 Si; C to 1 Si; Si to 1 Ir and 1 Si; I to 1 Si (×2)"}, "after": {"eV_against_the_top_on_the_structures_mesh": -0.46, "parting_Si15–I16_Å": 4.47, "bonded": "O to 1 Si; C to 1 Si; Si to 2 Ir and 1 Si; I to 1 Si (×2)"}}, "at_the_top": {"bonds_to_the_slab_Å": {"O6–Si(s)": [1.69], "C9–Si(s)": [1.97], "Si15–Ir(s)": [2.26], "Si15–Si(s)": [2.82], "I16–Si(s)": [2.61], "I17–Si(s)": [2.96]}, "own_bonds_Å": {"C1–C5": 1.5, "C5–O6": 1.38, "C5–C7": 1.35, "C7–C9": 1.5, "C9–C10": 1.53, "C9–O14": 1.49, "O14–Si15": 1.65, "Si15–I17": 2.55}, "bader_charge_e": -1.11, "bader_charges_e": {"C1": 0.03, "C5": 0.51, "O6": -1.35, "C7": -0.02, "C9": -0.17, "C10": 0.02, "O14": -1.29, "Si15": 1.81, "I16": -0.41, "I17": -0.34}, "work_function_eV": {"clean": 4.95, "with_it": 4.8}, "d_band_centre_of_the_bonded_atoms_when_clean_eV": -2.08, "largest_move_of_a_slab_atom_Å": 0.26, "wavenumbers_cm-1": "92i 27 40 48 53 61 88 112 117 126 140 181 208 230 256 276 293 326 373 414 423 489 528 614 640 703 799 860 874 945 1001 1018 1027 1070 1136 1173 1335 1351 1356 1410 1419 1425 1427 1621 2889 2926 2975 2997 3018 3038 3054", "structure_Å": "C1 0.00 0.00 3.20; H2 0.00 0.77 2.41; H3 -0.87 0.17 3.85; H4 0.93 0.13 3.78; C5 -0.02 -1.35 2.57; O6 1.12 -1.61 1.84; C7 -1.06 -2.21 2.70; H8 -1.86 -1.82 3.34; C9 -1.36 -3.58 2.16; C10 -2.71 -4.02 2.71; H11 -3.02 -5.00 2.32; H12 -3.49 -3.29 2.41; H13 -2.67 -4.07 3.81; O14 -0.33 -4.55 2.62; Si15 0.14 -5.72 1.55; I16 -1.96 -7.82 2.68; I17 2.26 -6.50 2.75; Si(s) 1.18 -1.37 0.17; Si(s) -1.34 -3.73 0.20; Ir(s) -0.58 -6.05 -0.57; Si(s) -2.55 -7.32 0.19; Si(s) 3.39 -6.88 0.03"}}, "notes": ["In RPBE the top lies below the reactants or the products, so the barrier is only the rise to the higher of those."], "run_times": ["a search for a fragment's poses with the learned potential PET-MAD (113 atoms): 938 s on 16 vCPUs (AMD EPYC).", "a search for a step's saddles with the learned potential PET-MAD (113 atoms): 1,178 s on 16 vCPUs (Intel Xeon).", "rev-vdW-DF2 search for a saddle and its ends in our DFT code, with the learned potential PET-MAD choosing the steps, 2 runs (113 atoms): 489 to 3,820 s each on 16 vCPUs (AMD EPYC, Intel Xeon).", "rev-vdW-DF2 relaxation of a slab in our DFT code (96 atoms): 55 s on 16 vCPUs (AMD EPYC).", "rev-vdW-DF2 single point on a slab in our DFT code, with a search for lower electronic states, 3 runs (96 to 113 atoms): 29 to 275 s each on 16 vCPUs (AMD EPYC).", "r²SCAN+rVV10 single point on a slab in our DFT code, with a search for lower electronic states, 2 runs (96 to 113 atoms): 116 to 361 s each on 16 vCPUs (AMD EPYC).", "optB88-vdW single point on a slab in our DFT code, with a search for lower electronic states, 2 runs (96 to 113 atoms): 31 to 45 s each on 16 vCPUs (AMD EPYC).", "RPBE single point on a slab in our DFT code, with a search for lower electronic states, 2 runs (96 to 113 atoms): 21 to 36 s each on 16 vCPUs (AMD EPYC).", "searches for saddles and their ends with a learned potential, and not DFT (113 atoms): 31 s on one shared H100.", "rev-vdW-DF2 force constants of an adsorbate by finite differences in our DFT code, 3 runs (113 atoms): 594 to 2,743 s each on 16 vCPUs (AMD EPYC, Intel Xeon)."]}